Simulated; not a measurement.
{"formula": "CuSe2", "space_group": "P6_3/mmc", "property": "relaxed structure and formation energy", "method": {"name": "r²SCAN", "program": "dft", "known_error": "On compounds other than oxides and halides in our tests, it missed measured formation enthalpies by 0.06 eV per atom and volumes by 1.6% on average. Its competing phases and elements may have used any of our builds. Put on one zero, their energies agreed within 0.13 meV per atom in nine of ten, but about one magnetic run in fifty ended in another state."}, "notes": ["A learned potential took the relaxation's first steps, and DFT finished it. No distortion of lower symmetry was looked for, except any that an order of spins or orbitals brings, so the crystal may be unstable against one.", "The hull is built from a list of measured and predicted phases of these elements, in the same method. Most of those were relaxed by a learned potential and then loosely by DFT, which in a few left the potential's cell as it was.", "In our tests the cohesive energies of 22 transition metals missed by 0.4 eV per atom on average, and a compound carries its elements' errors in proportion.", "The states at the Fermi level are averaged over about 0.1 eV.", "The formation energy is relative to fcc Cu and trigonal Se."], "values": {"formation_energy_eV_per_atom": -0.106, "energy_above_hull_meV_per_atom": 29, "cohesive_energy_eV_per_atom": 3.09, "band_gap_eV": 0.0, "states_at_fermi_level_per_eV_per_atom": 0.48, "unenhanced_sommerfeld_coefficient_mJ_per_K2_per_mol_of_atoms": 1.14, "density_g_per_cm3": 5.91, "volume_Å3_per_atom": 20.73, "magnetic_order": "none", "dimensions_of_bonding": 3, "is_polar": false, "nearest_neighbours_Å": {"Se–Se": 2.35, "Cu–Se": 2.55}, "neighbours": {"Cu": "6 Se at 2.55 Å [CuSe₆ octahedron, angles 82 to 98°]", "Se": "1 Se at 2.35 Å and 3 Cu at 2.55 Å"}, "shortest_distances_of_other_pairs_Å": {"Cu–Cu": 3.85}, "lowest_mixture_of_other_formulas": [{"formula": "CuSe", "space_group": "P-3m1", "share_of_atoms": 0.667, "formation_energy_eV_per_atom": -0.203, "structure_is_from": "our own calculations"}, {"formula": "Se", "share_of_atoms": 0.333}], "energy_above_that_mixture_meV_per_atom": 29}, "measured": ["Measured on CuSe2 (Pa-3): band gap 0 eV (a metal, no gap).", "Measured on CuSe2 (phase not stated): band gap 0 eV (a metal, no gap).", "Measured on CuSe2 (phase not stated): formation enthalpy -10.3 kcal/mol (298 K).", "Measured on CuSe2 (Pnnm): formation enthalpy -39.31 kJ/mol (powder, 298.15 K, EMF).", "Measured on CuSe2 (Pnnm): volume 19.43 Å³/atom (diffraction)."], "structure": {"cell": {"a": 3.846, "c": 9.711}, "sites": [["Cu", "2a", 0, 0, 0], ["Se", "4f", "1/3", "2/3", 0.129]], "relaxed_in": "r²SCAN", "before_relaxation": {"source": "a calculated one from the Alexandria database", "space_group": "P6_3/mmc", "cell": {"a": 3.889, "c": 9.753}, "sites": [["Cu", "2a", 0, 0, 0], ["Se", "4f", "1/3", "2/3", 0.1277]]}}, "notes_on_the_results": {"notes": ["Through its 6 Se, Cu shares edges with 6 Cu.", "Another structure of this formula, a measured one (COD 4105298) in space group Pnnm, lies 27 meV per atom below the crystal. That structure has a formation energy of −0.133 eV per atom and 19.5 Å³ per atom, and is listed with 6 atoms in its primitive cell. On its own mesh of k-points, that structure's gap is zero in r²SCAN.", "No lower state came from starting with parallel or opposed spins."]}, "run_times": {"relaxation_and_ground_state": ["The learned potential PET-MAD, first guess at the structure, which DFT may not use (6 atoms): 12 s on 4 vCPUs (Intel Xeon).", "r²SCAN single point, 9 runs: from 6 s (6 atoms, 400 k-points, light settings) to 19 s (12 atoms, 162 k-points, spin-polarised, light settings) on 4 vCPUs (Intel Xeon), summing to 95 s.", "r²SCAN single point, 2 runs (12 atoms, 200 k-points, spin-polarised, light settings): 10 to 17 s each on 16 vCPUs (Intel Xeon).", "r²SCAN relaxation (6 atoms, 400 k-points, 6 steps): 18 s on 4 vCPUs (Intel Xeon).", "r²SCAN relaxation (6 atoms, 845 k-points, 5 steps): 8 s on 16 vCPUs (Intel Xeon).", "r²SCAN single point with band energies (6 atoms, 400 k-points, bands at 156 k-points): 22 s on 4 vCPUs (Intel Xeon).", "Together these used 19 vCPU-minutes."]}}